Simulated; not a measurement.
{"material": "Ag(001) on AlN(10−10) (wurtzite structure)", "family": "metal films on covalent crystals", "design": {"metal": "Ag(001)", "substrate": "AlN(10-10)"}, "interface": "Ag(001) on AlN(10−10) (wurtzite structure)", "metal_structure": "fcc", "model": "A clean film on a clean face, at 0 K. It is strained to a common cell with at least six of its atoms to a layer, and never to a smaller one or a multiple of that, even where the two lattices match, so it usually meets the face at many different sites. The work of adhesion is the work to part them, or twice the metal's surface energy if that is less. The contact angle follows from it by the Young–Dupré equation.", "method": "r²SCAN+rVV10 with PAW at 450 eV, in the DFT code. The learned potential PET-MAD searched for the face's reconstruction and the film's placing, and DFT relaxed the lowest that it found, with the ceramic's lower half held and the film's outer layers rigid. There is no dipole correction. Each material's crystal and surface energy, and an insulator's band edges, were calculated once beforehand, and aren't among this design's timed runs.", "check_against_measurements": {"summary": "This method failed its check. The work of adhesion was compared with published wetting, mostly read at second hand. Nearly all is of liquid drops, whose works were divided by 0.78, the median ratio of the liquids' measured tensions to the calculated surface energies. On 27 pairs, changes were 0.65 J/m² off, where 0.45 was allowed and predicting none gives 0.61, and the values were 0.7 J/m² too high on average, perhaps because the measured faces were oxidised. Changes of metal on one crystal were 0.44 off, against 0.70, and changes of crystal 0.92, against 0.36. The angle was not scored, and the height and the barrier are unchecked. Only six of the listed crystals were compared, and no film of Sb, Bi or a compound.", "properties": {}}, "work_of_adhesion_J_per_m2": 1.46, "work_to_part_J_per_m2": 1.46, "work_to_part_before_sides_relax_J_per_m2": 1.77, "work_to_part_by_PET_MAD_J_per_m2": 1.08, "given_back_as_sides_relax_J_per_m2": {"film": 0.08, "ceramic": 0.22}, "contact_angle_degrees": 82, "metal_surface_energy_J_per_m2": 1.29, "ceramic_surface_energy_mean_of_both_faces_J_per_m2": 2.61, "first_layer_above_highest_ceramic_atom_angstrom": 2.24, "first_layer_to_nearest_ceramic_atom": {"Ag–Al": {"least_angstrom": 2.57, "mean_angstrom": 2.81, "film_atoms": 11, "film_atoms_near_the_least": 8, "near_means_within_angstrom": 0.35}, "Ag–N": {"least_angstrom": 2.27, "mean_angstrom": 2.73, "film_atoms": 11, "film_atoms_near_the_least": 6, "near_means_within_angstrom": 0.35}}, "in_the_top_angstrom_of_a_cell_of_the_bare_face": "2 N and 2 Al", "area_angstrom2": 92.6, "film_principal_strains": [0.0283, -0.0144], "angle_as_laid_between_film_shortest_in_plane_bond_and_face_shortest_repeat_degrees": 17.8, "k_mesh": [3, 3, 1], "electron_barrier_with_HSE06_edges_eV": 3.09, "ceramic_HSE06_gap_on_its_mesh_eV": 5.63, "barrier_range_over_the_middle_atoms_eV": 0.44, "barrier_definition": "The bulk's HSE06 conduction edge, lined up on the electrostatic potential at the slab's middle atoms, less the slab's r²SCAN+rVV10 Fermi level. The range is the span of those atoms' line-ups. That span is between single sites of a thin, relaxed slab, and isn't the mean's error. In 173 test designs the innermost atoms alone moved the mean by at most about 0.25 eV.", "bulk_HSE06_and_r2SCAN_edges_seconds_on_16_CPUs": 20, "structure_relaxed_by_PET_MAD": {"cell_angstrom": [[-9.309, 0.0, 0.0], [-3.103, -9.945, 0.0], [0.0, 0.0, 28.336]], "elements": ["Al", "Al", "Al", "Al", "Al", "Al", "N", "N", "N", "N", "N", "N", "Al", "Al", "Al", "Al", "Al", "Al", "N", "N", "N", "N", "N", "N", "Al", "Al", "Al", "Al", "Al", "Al", "N", "N", "N", "N", "N", "N", "Al", "Al", "Al", "Al", "Al", "Al", "N", "N", "N", "N", "N", "N", "Al", "Al", "Al", "Al", "Al", "Al", "N", "N", "N", "N", "N", "N", "Al", "Al", "Al", "Al", "Al", "Al", "N", "N", "N", "N", "N", "N", "Al", "Al", "Al", "Al", "Al", "Al", "N", "N", "N", "N", "N", "N", "Al", "Al", "Al", "Al", "Al", "Al", "N", "N", "N", "N", "N", "N", "Ag", "Ag", "Ag", "Ag", "Ag", "Ag", "Ag", "Ag", "Ag", "Ag", "Ag", "Ag", "Ag", "Ag", "Ag", "Ag", "Ag", "Ag", "Ag", "Ag", "Ag", "Ag", "Ag", "Ag", "Ag", "Ag", "Ag", "Ag", "Ag", "Ag", "Ag", "Ag", "Ag", "Ag", "Ag", "Ag", "Ag", "Ag", "Ag", "Ag", "Ag", "Ag", "Ag", "Ag"], "positions_angstrom": [[-3.103, -9.819, 5.695], [-9.308, -9.819, 5.695], [-9.308, -4.846, 5.695], [-6.206, -9.819, 5.695], [-6.206, -4.846, 5.695], [-3.103, -4.846, 5.695], [-9.309, -3.097, 5.5], [-6.206, -3.097, 5.5], [-9.309, -8.07, 5.5], [-3.103, -3.097, 5.5], [-6.206, -8.07, 5.5], [-3.103, -8.07, 5.5], [-7.757, -2.513, 6.265], [-4.654, -2.513, 6.265], [-7.757, -7.486, 6.265], [-1.551, -2.513, 6.265], [-4.654, -7.486, 6.265], [-10.86, -7.486, 6.265], [-7.757, -0.614, 6.333], [-4.654, -0.614, 6.333], [-7.757, -5.587, 6.333], [-1.551, -0.614, 6.333], [-4.654, -5.587, 6.333], [-10.86, -5.587, 6.333], [-10.86, -9.93, 8.169], [-7.757, -9.93, 8.169], [-7.757, -4.957, 8.169], [-4.654, -9.93, 8.169], [-4.654, -4.957, 8.169], [-1.551, -4.957, 8.169], [-7.757, -3.071, 8.143], [-4.654, -3.071, 8.143], [-7.757, -8.044, 8.143], [-1.552, -3.071, 8.143], [-4.654, -8.044, 8.143], [-10.86, -8.044, 8.143], [-9.309, -2.49, 9.022], [-6.206, -2.49, 9.022], [-9.309, -7.462, 9.022], [-3.103, -2.49, 9.022], [-6.206, -7.462, 9.022], [-3.103, -7.462, 9.022], [-9.309, -0.592, 9.022], [-6.206, -0.592, 9.022], [-9.309, -5.565, 9.022], [-3.103, -0.592, 9.022], [-6.206, -5.565, 9.022], [-3.103, -5.565, 9.022], [-9.303, -0.004, 10.829], [-6.198, -0.005, 10.828], [-9.312, -4.969, 10.829], [-3.094, -0.002, 10.83], [-6.214, -4.971, 10.831], [-3.111, -4.97, 10.828], [-9.308, -3.074, 10.834], [-6.206, -3.074, 10.834], [-9.307, -8.051, 10.823], [-3.104, -3.074, 10.833], [-6.203, -8.048, 10.826], [-3.102, -8.05, 10.823], [-7.755, -2.479, 11.707], [-4.655, -2.478, 11.703], [-7.758, -7.447, 11.68], [-1.551, -2.474, 11.698], [-4.651, -7.446, 11.683], [-10.859, -7.451, 11.68], [-7.748, -0.588, 11.721], [-4.642, -0.588, 11.725], [-7.767, -5.556, 11.734], [-1.543, -0.586, 11.729], [-4.665, -5.554, 11.726], [-10.865, -5.559, 11.718], [-7.74, -0.011, 13.54], [-4.635, -0.007, 13.541], [-7.771, -4.99, 13.571], [-1.519, -0.015, 13.555], [-4.681, -4.976, 13.557], [-10.885, -4.979, 13.534], [-7.751, -3.097, 13.542], [-4.657, -3.079, 13.54], [-7.762, -8.063, 13.496], [-1.562, -3.084, 13.529], [-4.638, -8.072, 13.502], [-10.858, -8.065, 13.502], [-9.31, -2.45, 14.334], [-6.204, -2.421, 14.361], [-9.311, -7.406, 14.276], [-3.109, -2.412, 14.341], [-6.201, -7.428, 14.256], [-3.096, -7.396, 14.277], [-9.277, -0.622, 14.368], [-6.185, -0.59, 14.366], [-9.344, -5.573, 14.404], [-3.074, -0.565, 14.413], [-6.225, -5.607, 14.382], [-3.125, -5.579, 14.348], [-17.022, -12.686, 16.736], [-14.3, -11.86, 16.73], [-11.589, -10.905, 16.591], [-18.112, -9.919, 16.53], [-18.946, -16.256, 16.633], [-15.944, -15.325, 16.578], [-13.054, -14.376, 16.438], [-19.703, -13.493, 16.674], [-15.182, -9.139, 16.472], [-15.337, -18.122, 16.818], [-21.865, -17.147, 16.85], [-18.889, -11.754, 18.723], [-16.102, -10.852, 18.72], [-13.296, -9.985, 18.74], [-10.405, -9.098, 18.756], [-20.776, -15.361, 18.742], [-17.953, -14.506, 18.725], [-15.161, -13.602, 18.732], [-12.372, -12.69, 18.704], [-19.958, -18.117, 18.646], [-17.211, -17.206, 18.67], [-14.362, -16.26, 18.78], [-17.032, -12.682, 20.798], [-14.211, -11.778, 20.798], [-11.39, -10.874, 20.798], [-17.878, -9.97, 20.798], [-19.007, -16.298, 20.798], [-16.186, -15.394, 20.798], [-13.365, -14.49, 20.798], [-19.853, -13.586, 20.798], [-15.058, -9.066, 20.798], [-15.34, -18.107, 20.798], [-21.828, -17.203, 20.798], [-18.866, -11.778, 22.836], [-16.045, -10.874, 22.836], [-13.224, -9.97, 22.836], [-10.403, -9.066, 22.836], [-20.84, -15.394, 22.836], [-18.019, -14.49, 22.836], [-15.199, -13.586, 22.836], [-12.378, -12.682, 22.836], [-19.994, -18.107, 22.836], [-17.173, -17.203, 22.836], [-14.352, -16.298, 22.836]]}, "structure_relaxed_by_DFT": {"cell_angstrom": [[-9.309, 0.0, 0.0], [-3.103, -9.945, 0.0], [0.0, 0.0, 28.336]], "elements": ["Al", "Al", "Al", "Al", "Al", "Al", "N", "N", "N", "N", "N", "N", "Al", "Al", "Al", "Al", "Al", "Al", "N", "N", "N", "N", "N", "N", "Al", "Al", "Al", "Al", "Al", "Al", "N", "N", "N", "N", "N", "N", "Al", "Al", "Al", "Al", "Al", "Al", "N", "N", "N", "N", "N", "N", "Al", "Al", "Al", "Al", "Al", "Al", "N", "N", "N", "N", "N", "N", "Al", "Al", "Al", "Al", "Al", "Al", "N", "N", "N", "N", "N", "N", "Al", "Al", "Al", "Al", "Al", "Al", "N", "N", "N", "N", "N", "N", "Al", "Al", "Al", "Al", "Al", "Al", "N", "N", "N", "N", "N", "N", "Ag", "Ag", "Ag", "Ag", "Ag", "Ag", "Ag", "Ag", "Ag", "Ag", "Ag", "Ag", "Ag", "Ag", "Ag", "Ag", "Ag", "Ag", "Ag", "Ag", "Ag", "Ag", "Ag", "Ag", "Ag", "Ag", "Ag", "Ag", "Ag", "Ag", "Ag", "Ag", "Ag", "Ag", "Ag", "Ag", "Ag", "Ag", "Ag", "Ag", "Ag", "Ag", "Ag", "Ag"], "positions_angstrom": [[-3.103, -9.819, 5.695], [-9.308, -9.819, 5.695], [-9.308, -4.846, 5.695], [-6.206, -9.819, 5.695], [-6.206, -4.846, 5.695], [-3.103, -4.846, 5.695], [-9.309, -3.097, 5.5], [-6.206, -3.097, 5.5], [-9.309, -8.07, 5.5], [-3.103, -3.097, 5.5], [-6.206, -8.07, 5.5], [-3.103, -8.07, 5.5], [-7.757, -2.513, 6.265], [-4.654, -2.513, 6.265], [-7.757, -7.486, 6.265], [-1.551, -2.513, 6.265], [-4.654, -7.486, 6.265], [-10.86, -7.486, 6.265], [-7.757, -0.614, 6.333], [-4.654, -0.614, 6.333], [-7.757, -5.587, 6.333], [-1.551, -0.614, 6.333], [-4.654, -5.587, 6.333], [-10.86, -5.587, 6.333], [-10.86, -9.93, 8.169], [-7.757, -9.93, 8.169], [-7.757, -4.957, 8.169], [-4.654, -9.93, 8.169], [-4.654, -4.957, 8.169], [-1.551, -4.957, 8.169], [-7.757, -3.071, 8.143], [-4.654, -3.071, 8.143], [-7.757, -8.044, 8.143], [-1.552, -3.071, 8.143], [-4.654, -8.044, 8.143], [-10.86, -8.044, 8.143], [-9.309, -2.49, 9.022], [-6.206, -2.49, 9.022], [-9.309, -7.462, 9.022], [-3.103, -2.49, 9.022], [-6.206, -7.462, 9.022], [-3.103, -7.462, 9.022], [-9.309, -0.592, 9.022], [-6.206, -0.592, 9.022], [-9.309, -5.565, 9.022], [-3.103, -0.592, 9.022], [-6.206, -5.565, 9.022], [-3.103, -5.565, 9.022], [-9.302, -0.004, 10.83], [-6.199, -0.003, 10.829], [-9.312, -4.969, 10.83], [-3.094, -0.001, 10.83], [-6.213, -4.97, 10.831], [-3.112, -4.969, 10.829], [-9.308, -3.072, 10.832], [-6.207, -3.074, 10.83], [-9.309, -8.049, 10.821], [-3.106, -3.073, 10.828], [-6.204, -8.047, 10.825], [-3.102, -8.049, 10.82], [-7.754, -2.482, 11.714], [-4.656, -2.48, 11.71], [-7.76, -7.448, 11.687], [-1.554, -2.476, 11.703], [-4.65, -7.448, 11.691], [-10.862, -7.452, 11.69], [-7.748, -0.59, 11.711], [-4.644, -0.59, 11.709], [-7.766, -5.558, 11.718], [-1.542, -0.588, 11.714], [-4.665, -5.555, 11.715], [-10.868, -5.559, 11.704], [-7.739, -0.015, 13.538], [-4.639, -0.01, 13.53], [-7.766, -4.997, 13.561], [-1.516, -0.024, 13.548], [-4.684, -4.981, 13.552], [-10.889, -4.978, 13.524], [-7.747, -3.105, 13.528], [-4.658, -3.082, 13.527], [-7.77, -8.065, 13.487], [-1.572, -3.083, 13.513], [-4.632, -8.079, 13.491], [-10.86, -8.068, 13.496], [-9.313, -2.471, 14.33], [-6.202, -2.432, 14.377], [-9.315, -7.407, 14.282], [-3.113, -2.409, 14.353], [-6.199, -7.455, 14.26], [-3.097, -7.407, 14.295], [-9.274, -0.645, 14.342], [-6.184, -0.604, 14.338], [-9.344, -5.574, 14.356], [-3.078, -0.561, 14.376], [-6.224, -5.635, 14.352], [-3.126, -5.59, 14.314], [-17.02, -12.711, 16.712], [-14.282, -11.929, 16.727], [-11.623, -10.878, 16.57], [-18.106, -9.977, 16.509], [-18.958, -16.239, 16.61], [-15.896, -15.328, 16.541], [-13.01, -14.447, 16.422], [-19.717, -13.475, 16.663], [-15.182, -9.175, 16.449], [-15.362, -18.117, 16.794], [-21.881, -17.221, 16.844], [-18.882, -11.762, 18.67], [-16.092, -10.871, 18.663], [-13.306, -9.999, 18.683], [-10.43, -9.124, 18.701], [-20.791, -15.384, 18.688], [-17.974, -14.516, 18.673], [-15.181, -13.625, 18.687], [-12.369, -12.71, 18.644], [-19.953, -18.14, 18.58], [-17.228, -17.219, 18.603], [-14.365, -16.276, 18.722], [-17.04, -12.694, 20.697], [-14.219, -11.79, 20.697], [-11.398, -10.886, 20.697], [-17.886, -9.982, 20.697], [-19.014, -16.311, 20.697], [-16.193, -15.407, 20.697], [-13.372, -14.502, 20.697], [-19.86, -13.598, 20.697], [-15.065, -9.078, 20.697], [-15.347, -18.119, 20.697], [-21.835, -17.215, 20.697], [-18.873, -11.79, 22.735], [-16.052, -10.886, 22.735], [-13.232, -9.982, 22.735], [-10.411, -9.078, 22.735], [-20.848, -15.407, 22.735], [-18.027, -14.502, 22.735], [-15.206, -13.598, 22.735], [-12.385, -12.694, 22.735], [-20.002, -18.119, 22.735], [-17.181, -17.215, 22.735], [-14.36, -16.311, 22.735]]}, "run_times": ["search of a film's placings with PET-MAD (140 atoms): 109 s on 16 vCPUs (AMD EPYC).", "r²SCAN+rVV10 relaxation of a slab, 5 runs (44 to 140 atoms): 71 to 700 s each on 16 vCPUs (AMD EPYC, Intel Xeon).", "r²SCAN+rVV10 levels of a slab (140 atoms): 93 s on 16 vCPUs (AMD EPYC)."]}